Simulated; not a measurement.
{"formula": "CdH3SI3", "space_group": "Pm", "property": "spin–orbit splittings at the band edges", "method": {"name": "r²SCAN with spin–orbit coupling", "program": "dft", "known_error": "In our tests on 11 semiconductors with no atom heavier than tellurium, r²SCAN's split-off energies were typically 5% under the measured ones (in Carrier and Wei, arXiv:cond-mat/0403409), while its gaps are usually too narrow, and its spin splittings have had only one test against measurement (Sakano et al., arXiv:1205.3005)."}, "notes": ["The bands, and so the gap, were made self-consistent with spin–orbit coupling, with no atom moved.", "Coordinates of k are in the reciprocal axes of the conventional cell.", "The remaining notes are on the crystal's structure and ground state.", "The gap in r²SCAN+rVV10 is typically 20 to 30% too narrow, by our tests.", "With spin–orbit coupling a gap in r²SCAN+rVV10 is usually too narrow, so it needn't be nearer the real one than the gap without."], "caution": "Some of these results are doubtful; see the notes after them.", "values": {"r²SCAN_gap_without_the_coupling_eV": 2.63, "r²SCAN_gap_with_the_coupling_eV": 2.33, "valence_top_at": "Γ", "conduction_bottom_at": "near k = (0, 0.01, 0)", "valence_spin_splitting_meV": 0, "valence_spin_splitting_coefficient_α_eV_Å": "under 0.05", "conduction_spin_splitting_meV": 10, "conduction_spin_splitting_coefficient_α_eV_Å": 0.37}, "structure": {"cell": {"a": 6.894, "b": 4.644, "c": 7.221, "beta": 98.78}, "sites": [["Cd", "1a", 0, 0, 0], ["H", "1b", 0.4089, 0.5, 0.4607], ["H", "2c", 0.6018, 0.2883, 0.6526], ["S", "1b", 0.6079, 0.5, 0.5144], ["I", "1a", 0.1552, 0, 0.3692], ["I", "1a", 0.5859, 0, 0.9247], ["I", "1b", 0.0906, 0.5, 0.8022]], "relaxed_in": "r²SCAN+rVV10", "starting_structure": "a calculated one from the Alexandria database"}, "ground_state": {"method": "r²SCAN+rVV10", "program": "dft", "energy_above_hull_meV_per_atom": 40, "magnetic_order": "none"}, "notes_on_the_results": {"notes": ["Without the coupling, the valence edge at Γ has three levels within 240 meV. With it, the second pair of levels there lies 178 meV lower than the first, and the third 624 meV lower. The closest fit to one threefold level has a split-off energy of 498 meV. That doesn't count as a value, since without the coupling another level lies only 290 meV beyond them, and may be among those pairs.", "Without the coupling, the conduction edge isn't a threefold level that lies clear of the other bands, so it gets no split-off energy.", "Spins at the valence edge: the band's two branches lie within 1 meV of each other. Near Γ they have no splitting that is linear in k, or one with a coefficient under 0.05 eV Å. The fit gives about 0.047, which is too small to be resolved here.", "Spins at the conduction edge: the band's two branches lie 10 meV apart. The edge lies 0.014 Å⁻¹ from Γ, where time reversal makes them meet, and 1.6 meV lower than the band there. Near Γ they part by 2αk, with a linear coefficient α of 0.37 eV Å along [0 1 0], 0.07 roughly along [1 0 1], and next to nothing at right angles to both. The spins keep mostly to one axis, along [3 0 1]. Their component along it makes up 97% of their squared length, with each direction of k weighted by its splitting squared. Rashba's pattern makes up 65% of the spins' squared length, with the same weights.", "The remaining notes are on the crystal's structure and ground state.", "The crystal's relaxation began in space group P1 with 8 atoms in the primitive cell, and ended within 0.03 Å of the higher symmetry of space group Pm."]}, "run_times": {"this_property": ["r²SCAN single point, 2 runs (8 atoms): 7 s (48 k-points) and 51 s (160 k-points) on 4 vCPUs (Intel Xeon).", "r²SCAN single point with band energies (8 atoms, 48 k-points, bands at 152 k-points): 14 s on 16 vCPUs (Intel Xeon).", "r²SCAN single point with band energies (8 atoms, 48 k-points, bands at 29 k-points): 19 s on 4 vCPUs (Intel Xeon).", "r²SCAN+SOC single point with band energies (8 atoms, 48 k-points, with a search for the band edges over many further k-points): 20 s on 16 vCPUs (AMD EPYC).", "Together these used 14 vCPU-minutes."]}}